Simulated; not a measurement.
{"material": "amorphous Si₅₇Al₂₆Zr₁₁B₆ oxynitride with 45% N", "nominal_atomic_percent": {"Al": 10.39, "B": 2.4, "N": 27.01, "O": 33.02, "Si": 22.78, "Zr": 4.4}, "how_its_cells_were_made": "The learned potential PET-MAD-S 1.6 cooled 6 melts of about 100 atoms (starting temperature 4000 to 4500 K) at 110 to 120 K/ps, with its pressure corrected to DFT's, to 45% of their starting temperature, and then to 300 K in a few ps. VASP, in r²SCAN+rVV10 without spin, then relaxed each glass's atoms and volume at 0 K. Springs kept the hot anions from pairing. So fast a quench leaves more disorder than a real glass has, and the composition may really crystallise or unmix.", "cell": "Number 4 of 6. One cell's values scatter about the glass's.", "atoms_in_the_cell": {"Al": 11, "B": 2, "N": 27, "O": 33, "Si": 23, "Zr": 4}, "structure": {"method": "A learned potential's quench, last relaxed in r²SCAN+rVV10 by our DFT code.", "cubic_cell_side_angstrom": 10.607, "positions_angstrom": {"Al": [[0.87, 8.79, 7.06], [5.21, 10.16, 9.11], [4.84, 1.48, 2.36], [10.58, 3.03, 9.87], [3.51, 3.83, 2.81], [3.66, 1.89, 10.41], [6.21, 4.99, 2.26], [3.31, 6.86, 2.38], [1.6, 1.85, 1.57], [2.52, 3.63, 8.02], [7.37, 4.16, 10.11]], "B": [[0.89, 9.77, 1.74], [3.48, 7.62, 10.27]], "N": [[9.23, 4.08, 8.97], [8.46, 1.91, 7.31], [8.89, 8.21, 3.08], [2.18, 7.16, 9.8], [3.42, 2.44, 1.56], [3.68, 8.14, 1.03], [5.69, 1.05, 7.87], [3.36, 5.24, 7.77], [2.06, 9.71, 5.85], [8.66, 9.98, 8.75], [4.22, 0.17, 10.5], [9.83, 8.7, 6.42], [10.42, 10.32, 2.51], [4.93, 3.38, 6.4], [3.68, 8.1, 3.99], [6.62, 3.67, 8.53], [10.45, 1.4, 9.06], [10.33, 6.36, 9.98], [6.93, 3.65, 1.21], [4.44, 9.58, 7.44], [6.4, 8.96, 9.8], [7.37, 10.18, 6.25], [1.6, 6.21, 1.74], [7.74, 6.82, 4.86], [4.35, 7.42, 9.15], [7.39, 5.95, 10.14], [0.42, 8.62, 1.03]], "O": [[8.85, 1.98, 2.32], [0.47, 3.18, 0.93], [2.47, 1.17, 7.75], [9.31, 1.04, 4.74], [2.33, 7.56, 7.02], [6.39, 4.51, 4.37], [4.39, 5.29, 2.33], [1.17, 4.13, 9.08], [8.45, 10.2, 0.9], [8.09, 1.83, 10.22], [1.94, 1.5, 10.23], [6.4, 1.13, 1.78], [0.74, 2.0, 3.13], [6.3, 8.86, 3.56], [4.75, 2.71, 3.7], [8.08, 4.54, 6.4], [7.62, 7.76, 7.53], [2.09, 10.47, 1.59], [3.55, 5.45, 5.14], [4.95, 10.52, 5.06], [5.79, 5.94, 6.58], [9.26, 5.6, 1.6], [1.27, 7.29, 4.8], [0.23, 5.75, 7.17], [4.0, 2.9, 8.97], [1.75, 3.41, 6.47], [8.63, 8.02, 0.43], [6.7, 6.61, 2.34], [1.55, 9.75, 8.46], [4.34, 10.35, 2.61], [6.89, 1.96, 5.07], [2.0, 4.22, 3.55], [10.35, 5.31, 4.32]], "Si": [[8.1, 1.1, 5.82], [8.83, 6.38, 0.25], [7.34, 7.61, 3.4], [2.54, 8.21, 5.23], [8.13, 3.56, 7.71], [7.6, 2.06, 1.28], [0.97, 7.1, 0.38], [9.96, 1.17, 3.23], [5.38, 2.69, 7.96], [1.33, 0.74, 8.91], [5.75, 3.06, 4.95], [5.66, 10.5, 6.59], [7.95, 9.34, 10.21], [4.38, 5.05, 6.45], [2.93, 10.27, 7.16], [8.4, 9.13, 7.2], [8.82, 1.07, 8.83], [3.63, 9.81, 1.13], [7.07, 5.53, 5.59], [3.0, 6.77, 8.34], [4.83, 9.37, 3.89], [9.43, 9.09, 1.72], [10.52, 5.27, 8.66]], "Zr": [[0.32, 4.74, 2.4], [6.33, 7.11, 8.87], [9.76, 7.35, 4.75], [1.49, 5.02, 5.47]]}}, "density": {"method": "The volume that VASP's r²SCAN+rVV10 gave after the learned potential's quench.", "known_error": "It was 4% from the measured density (root mean square) in 45 oxide glasses and dense films.", "g_per_cm3": 3.11}, "thermal_conductivity": {"method": "Calculated by the harmonic theory of Allen and Feldman, in r²SCAN+rVV10 without spin, by our plane-wave PAW DFT code. That relaxed the cell's atoms again at its volume, to 0.003 eV/Å, and found its force constants by perturbation theory, at 500 eV and Γ. They were interpolated to 4×4×4 wavevectors, with the long-ranged forces of the Born charges. A mode's diffusivity sums its couplings to the others by the heat flux, and we gave that sum's delta function a Gaussian's standard deviation of 1.6 meV, which is four spacings of the lower half of the modes. The modes have Bose–Einstein statistics, and the structure is frozen at every temperature. Anharmonicity, the long free paths of sound waves, any electrons' heat and a film's interfaces are left out.", "known_error": "It usually reads low, and it failed its check on films. For about 55 bulk oxide glasses at room temperature, it gave a median 0.8 of the measured value, and 0.65 to 1.1 for eight in ten. About a quarter of those were measured as diffusivities, which we multiplied by our own heat capacities. For 19 oxide and nitride films the median was 0.8 too, but that range was 0.5 to 1.6, and it predicted the changes between one laboratory's films no better than assuming none. In–Zn and In–Ga–Zn oxides read 0.45 to 0.75, and no oxide of Hf or Zr could be checked. Other temperatures are nearly unchecked, and the cold values can be much lower still, as Si₃N₄'s was at 100 K.", "at_300_k_w_per_m_k": 1.1, "along_x_y_and_z_at_300_k_w_per_m_k": [1.16, 1.05, 1.1], "by_temperature_w_per_m_k": {"100 K": 0.466, "150 K": 0.705, "200 K": 0.88, "250 K": 1.01, "300 K": 1.1, "400 K": 1.23, "500 K": 1.31, "600 K": 1.36}}, "dielectric_response": {"method": "Perturbation theory in r²SCAN+rVV10 by our DFT code, on a shifted 2×2×2 mesh, with the ions' part from the harmonic modes at Γ. One soft mode can dominate that part in a cell.", "known_error": "These weren't themselves checked against measurements. In 356 oxide cells both constants were a median 2% above those of a method in VASP, whose static constant erred by about 25% against measured oxides. That one was 1.6 to 1.8 times too high for five of nine films with much La or Zr, and only 0.4 to 0.6 of the four highest measured constants, those of Nb₂O₅, SrTa₂O₆, LaLuO₃ and a bismuth borate.", "electronic_dielectric_constant": 3.41, "static_dielectric_constant": 9.06, "mean_born_charges_e": {"Al": 2.82, "B": 1.87, "N": -2.29, "O": -2.01, "Si": 3.28, "Zr": 4.44}}, "run_times": ["r²SCAN+rVV10 relaxation, perturbation theory with a field and Allen–Feldman sums in our DFT code (100 atoms): 378 s on 16 vCPUs (AMD EPYC)."]}